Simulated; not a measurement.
{"property": "core-level binding energies and their shifts (XPS)", "surface": "bare monoclinic HfO₂(-111)", "species": "BF3 (boron trifluoride), adsorbed whole. Its B is bonded to 1 O of the surface; 2 of its F are each bonded to 1 Hf of the surface.", "structure_from": "r²SCAN+rVV10 in our DFT code relaxed it, after a search with a learned potential. It's the lowest structure found in which the adsorbate stays whole, and its reactions, which may lead lower, weren't searched for. In that functional it lies at -2.56 eV from the clean slab and the free adsorbate.", "series": ["Core levels after adsorption of compounds of B on bare monoclinic HfO₂(-111), changing the ligands", "Core levels after adsorption of the compounds MF3 on bare monoclinic HfO₂(-111), changing the central atom M", "Core levels after adsorption of BF3 on bare oxides, changing the oxide", "Core levels after adsorption of BF3 on monoclinic HfO₂(-111), changing how the surface is ended"], "slab": "The slab was cut from the bulk crystal, with 3 trilayers, of which the lowest is held. Its back is bare and relaxed. Here its cell has 72 O, 36 Hf, B and 3 F in all, on 1.31 nm², which makes 0.76 of the added species per nm².", "definition": "A binding energy is the energy that takes one electron out of that atom's core shell, with the other electrons relaxed and the nuclei held, as in the main line of an X-ray photoelectron spectrum (XPS). It counts from the clean face's vacuum level, with the substrate's own lines held where they are on the clean face, as spectra are aligned in practice. A measured spectrum counts from the sample's Fermi level, and so lies several eV lower, so it's the distances between the lines here, the substrate's included, that compare with one. A shift is this line less the other, so that a positive one is a higher binding energy. Its initial-state part is the change in the depth of the shell's Kohn–Sham level without a hole, and its final-state part is the rest, which is negative where the hole is better screened. Satellites, multiplets and vibrations are left out.", "method": "Plane-wave PAW DFT in VASP 6.6.1, in r²SCAN, HSE06 and PBEsol, all on that one structure, with a cutoff of 450 eV, real-space projectors, Gaussian smearing of 0.05 eV, the Γ point, and the Coulomb kernel cut off across the vacuum. The PAW files are O, Hf_sv_GW, B and F. Each energy is the difference of two self-consistent total energies, with and without the hole (ΔSCF). The hole is spherical and has no spin, and the rest of the core is frozen. The runs have no spin. The electron leaves the slab. Our own classical correction turns the thin slab, with a hole in every cell, into a thick solid with one hole. It treats the hole as a charge in a layered dielectric (after Komsa and Pasquarello, Phys. Rev. Lett. 110, 095505, 2013), whose permittivity is the slab's own answer to a field in r²SCAN. With a hole the bands' fillings are held, with few or no empty bands, so VASP's warnings of too few bands and of their order are expected. The energy is minimised until a step gains under 3 meV, or for at most 16 steps (twice, if those still gain over 30), in PBEsol from the ground state's orbitals, and then in each other functional from the last one's. That aims at the state which grows out of the ground state, though where the hole pulls an empty level down, electrons can drift into it. Charges are Bader's, from critic2, and count the hole's own. They're only a rough guide to a shift, since a hole makes its atom's basin swell, and the border between two atoms of one element moves easily. So a species' gain of Bader electrons overstates what the hole draws from the slab, most of all where its atom is bonded to the surface. A bond here is a distance within about 0.4 Å of the sum of two covalent radii.", "scale": "The calculation gives only differences, so each functional is made to match one measured line of each element, which no shift depends on: B 1s at 199.98 eV in BCl3 gas (as given by Beach, 1985); F 1s at 694.31 eV in HF gas (as given by Beach, 1985); Hf 4f7/2 at 14.2 eV from the Fermi level in hafnium (as given by the X-Ray Data Booklet), with HSE06 made to match r²SCAN on HfCl4 gas instead; O 1s at 539.9 eV in H2O gas (as given by Ozaki et al., 2016). ", "known_errors": "Our lab check was on OH, water and small molecules on oxides, half of them on TiO₂. r²SCAN missed 14 measured shifts between two lines of one element in one sample by 0.30 eV on average, or 11% of their mean size (HSE06 by 0.31 eV and PBEsol by 0.29 eV), and by 1.1 at most, and had the right sign in 14 of the 14 of 0.2 eV or more. It missed 4 distances between lines of unlike elements by 0.34 eV on average, or 0.16% (HSE06 by 0.26 eV and PBEsol by 0.53 eV), and by 0.5 at most. That met our own marks. It had no case like this one, with such a species on this sort of substrate, so these values' errors may be larger. A transition metal's own line in a compound is less sure: r²SCAN missed 6 measured shifts of Ti, Cr, Fe and Co between gases by 0.45 eV on average, or 18% (HSE06 by 0.30 eV). The scale of Hf is set in a metallic crystal, and carries over to other materials less well. On such scales r²SCAN's binding energies of gases were off from measurements by -0.1 to +0.1 eV for Sn, -1.2 to -0.3 eV for Ti, -1.1 to -0.3 eV for Cr, +0.3 to +0.4 eV for Fe and +0.2 to +0.9 eV for Co (at most 0.3%), and no other element was tested. A distance between such a line and another element's has that error too, and shifts between like compounds should be surer. On the molecules by which we chose the PAW files, r²SCAN's shifts differed on average from those of all-electron PySCF, whose whole core relaxes, by 0.10 eV for B (3%; 5 molecules; 0.12 eV in the final-state part alone), 0.03 eV for F (3%; 8 molecules; 0.01 eV in the final-state part alone), 0.04 eV for Hf (2%; 3 molecules; 0.25 eV in the final-state part alone) and 0.03 eV for O (2%; 8 molecules; 0.05 eV in the final-state part alone). In tests on a few insulators and semiconductors, a line moved by 0.03 eV on average and 0.16 at most with the holes twice as far apart, at the same coverage (21 holes, in PBEsol); by 0.03 eV on average and 0.10 at most with a thicker slab (9 holes, in PBEsol); by 0.01 eV on average and 0.08 at most with a finer k-mesh (15 holes, in PBEsol); by 0.03 eV on average and 0.13 at most with a cutoff of 600 eV and exact projectors (9 holes, in r²SCAN). Between our thin slabs of one compound, the distance of the substrate's own lines from each other varies by up to about 0.4 eV (0.7 in SrTiO₃). No shift of a surface species from a free molecule was checked against measurements, and such a one also has the error of the face's vacuum level. The lines are for this coverage, and include the field of the species in the other cells. In three PBEsol tests outside metals, a quarter of the coverage moved a line by 0.14 to 0.37 eV, or 14 to 27% of the species' change to the vacuum level. A line also depends on its structure: bonds 0.02 Å shorter moved one molecule's Hf 4f by 0.22 eV.", "substrate": {"about": "Its own lines are of a hole on one atom near the clean slab's middle, which is only 4 Å under its outermost atoms, moved by their initial-state shifts to the mean of that element's atoms there.", "binding_energy_eV": {"Hf 4f7/2": {"r²SCAN": 21.57, "HSE06": 21.54, "PBEsol": 21.24}, "O 1s": {"r²SCAN": 535.48, "HSE06": 535.48, "PBEsol": 535.65}}, "standard_deviation_of_those_atoms'_levels_in_r²SCAN_eV": {"Hf": 0.1, "O": 0.33}, "electronic_permittivity_in_the_slab's_middle_in_r²SCAN": 4.5, "change_of_the_vacuum_level_from_the_clean_face's_in_r²SCAN_eV": 0.55}, "lines": [{"line": "B 1s", "atom": "B1", "which_is": "B in BF3, bonded to 3 F, and to O of the surface", "atoms_like_it_with_itself": 1, "bond_lengths_ang": {"F": [1.34, 1.47, 1.51], "surface O": [1.41]}, "height_over_the_clean_face's_outermost_heavy_atom_ang": 1.1, "binding_energy_eV": {"r²SCAN": 199.25, "HSE06": 199.17, "PBEsol": 199.15}, "shifts": [{"from": "free BF3's B bonded to 3 F", "eV": {"r²SCAN": -3.66, "HSE06": -3.69, "PBEsol": -3.59}, "initial-state_part_in_r²SCAN_eV": -1.11, "final-state_part_in_r²SCAN_eV": -2.55}], "in_r²SCAN": {"bader_charge_without_and_with_the_hole_e": [2.45, 2.29], "species'_gain_of_bader_electrons_with_the_hole": 0.49, "correction_for_the_hole's_images_already_included_eV": 2.49}}, {"line": "F 1s", "atom": "F2", "which_is": "F in BF3, bonded to B, and to Hf of the surface", "atoms_like_it_with_itself": 2, "bond_lengths_ang": {"B": [1.47], "surface Hf": [2.3]}, "height_over_the_clean_face's_outermost_heavy_atom_ang": 1.2, "binding_energy_eV": {"r²SCAN": 691.41, "HSE06": 691.35, "PBEsol": 691.38}, "shifts": [{"from": "free BF3's F bonded to B", "eV": {"r²SCAN": -3.4, "HSE06": -3.46, "PBEsol": -3.41}, "initial-state_part_in_r²SCAN_eV": -1.06, "final-state_part_in_r²SCAN_eV": -2.34}], "in_r²SCAN": {"bader_charge_without_and_with_the_hole_e": [-0.82, -0.03], "species'_gain_of_bader_electrons_with_the_hole": 0.17, "range_of_the_like_atoms'_initial-state_shifts_from_this_one_eV": [0.0, 0.13], "correction_for_the_hole's_images_already_included_eV": 2.49}}, {"line": "F 1s", "atom": "F3", "which_is": "F in BF3, bonded to B", "atoms_like_it_with_itself": 1, "bond_lengths_ang": {"B": [1.34]}, "height_over_the_clean_face's_outermost_heavy_atom_ang": 2.2, "binding_energy_eV": {"r²SCAN": 691.29, "HSE06": 691.25, "PBEsol": 691.29}, "shifts": [{"from": "free BF3's F bonded to B", "eV": {"r²SCAN": -3.52, "HSE06": -3.56, "PBEsol": -3.5}, "initial-state_part_in_r²SCAN_eV": -2.0, "final-state_part_in_r²SCAN_eV": -1.52}], "in_r²SCAN": {"bader_charge_without_and_with_the_hole_e": [-0.84, 0.01], "species'_gain_of_bader_electrons_with_the_hole": 0.15, "correction_for_the_hole's_images_already_included_eV": 2.7}}, {"line": "Hf 4f7/2", "atom": "Hf4", "which_is": "surface Hf bonded to 6 O, and to F of the species", "atoms_like_it_with_itself": 2, "bond_lengths_ang": {"O": [2.08, 2.11, 2.12, 2.13, 2.15, 2.18], "species F": [2.23]}, "height_over_the_clean_face's_outermost_heavy_atom_ang": -1.3, "binding_energy_eV": {"r²SCAN": 21.81, "HSE06": 21.81, "PBEsol": 21.47}, "shifts": [{"from": "the substrate's own line", "eV": {"r²SCAN": 0.25, "HSE06": 0.27, "PBEsol": 0.23}, "initial-state_part_in_r²SCAN_eV": 0.11, "final-state_part_in_r²SCAN_eV": 0.14}], "in_r²SCAN": {"bader_charge_without_and_with_the_hole_e": [2.67, 2.81], "range_of_the_like_atoms'_initial-state_shifts_from_this_one_eV": [0.0, 0.09], "correction_for_the_hole's_images_already_included_eV": 2.15}}, {"line": "O 1s", "atom": "O5", "which_is": "surface O bonded to 2 Hf, and to B of the species", "atoms_like_it_with_itself": 1, "bond_lengths_ang": {"Hf": [2.07, 2.18], "species B": [1.41]}, "height_over_the_clean_face's_outermost_heavy_atom_ang": 0.0, "binding_energy_eV": {"r²SCAN": 536.19, "HSE06": 536.19, "PBEsol": 536.3}, "shifts": [{"from": "the substrate's own line", "eV": {"r²SCAN": 0.7, "HSE06": 0.71, "PBEsol": 0.64}, "initial-state_part_in_r²SCAN_eV": -0.28, "final-state_part_in_r²SCAN_eV": 0.98}], "in_r²SCAN": {"bader_charge_without_and_with_the_hole_e": [-1.46, -0.85], "correction_for_the_hole's_images_already_included_eV": 2.32}}], "agreement_of_the_functionals": {"shifts_whose_sign_they_agree_on": 5, "shifts_whose_sign_they_disagree_on": 0, "their_mean_span": "0.06 eV, or 3% of the shifts' mean size"}, "clean_face's_top_atoms'_binding_energies_in_r²SCAN_eV": ["O bonded to 2 Hf, 0.0 Å deep: 534.35", "Hf bonded to 6 O, 1.4 Å deep: 21.67", "O bonded to 3 Hf, 0.5 Å deep: 535.17", "Hf bonded to 7 O, 1.4 Å deep: 21.33", "O bonded to 4 Hf, 2.2 Å deep: 535.37", "O bonded to 3 Hf, 1.0 Å deep: 535.04", "O bonded to 3 Hf, 2.5 Å deep: 535.28"], "structure": {"about": "In Å, with z along the outward normal. The atoms with lines are numbered, and the rest of the species and the slab's nearest atoms follow.", "cell_ang": [[11.87, 0.0, 0.0], [-4.945, 11.033, 0.0], [0.0, 0.0, 22.0]], "atoms": ["B1 0.00 0.00 0.00", "F2 -1.35 0.57 0.13", "F3 0.47 -0.45 1.17", "Hf4 1.28 2.04 -2.42", "O5 -0.17 -0.90 -1.07", "F 0.88 1.15 -0.41", "Hf 0.80 -1.88 -2.62", "O -0.73 1.49 -2.42", "O 1.73 0.07 -3.03", "O 0.17 3.82 -2.07", "O 2.47 3.63 -3.18", "O 3.27 1.66 -1.70", "O 0.94 2.02 -4.57", "Hf -1.97 -0.07 -1.98", "O -1.00 -1.05 -3.50", "O -3.06 1.80 -1.55", "O -0.44 -3.46 -2.12", "O 2.59 -1.93 -1.55", "O -3.08 -1.98 -1.59", "Hf 2.08 0.20 -5.10", "Hf -1.85 3.30 -2.28", "Hf 2.23 3.62 -5.33", "Hf 1.37 5.51 -2.48", "Hf 4.36 3.55 -1.98", "Hf 3.79 -0.36 -2.24", "O 3.36 1.77 -5.28"]}, "run_times": ["the ground state of a slab in VASP, in PBEsol and then r²SCAN and then HSE06, with its answer to a field (112 atoms): 3,051 s on 16 vCPUs (AMD EPYC).", "a core hole of a slab in VASP, in PBEsol and then r²SCAN and then HSE06, 5 runs (112 atoms): 1,359 to 2,379 s each on 16 vCPUs (AMD EPYC)."]}